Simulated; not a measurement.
{"formula": "CdHf(BO3)2", "space_group": "R-3", "property": "orbital make-up of the electronic states", "method": {"name": "r²SCAN, with Löwdin's projections of the states", "program": "our DFT code", "known_error": "In our tests on 61 crystals, our DFT code and VASP agreed within 0.05 eV on a centre and 1 point on a share nine times in ten, but another choice of orbitals often changes a share by 10 to 60% of itself, and typically moves a centre by 0.1 eV, or by 0.3 for an early metal's d and 0.7 for a metal's p."}, "notes": ["Our DFT code projects the states on free atoms' orbitals, made orthogonal by Löwdin's method, and our own script averages over energy, so counts and shares are approximate.", "A shell's centre is the mean energy of the middle 80% of its filled states, over all its element's atoms, and its marks are the means around their 10% and 90% points. Its count includes its share of the bonds, so a formally empty shell has one too.", "What a shell has below the lowest energy that is counted, as in the 2s bands of N, O and F, is left out, so its count can be short.", "In our tests against measurement (in arXiv:1505.05245 and arXiv:2007.11150), r²SCAN put the d states of Zn and Cd 1.6 to 3.2 eV too high.", "Energies are from the valence-band top, and states are counted down to −12 eV, or −17 for Cd 4d. A shell may have gaps between its marks, so its centre is a mean and needn't be a level. Weight in a distant band can pull a mark far out, and the centre too.", "The shares of the highest filled and the lowest empty state are means over any states that are degenerate with them. Those within 0.3 eV can differ, since a flatter band nearby can outweigh that state.", "These states are calculated without spin–orbit coupling, which would split Hf 5d.", "The remaining notes are on the crystal's structure and ground state.", "The gap in r²SCAN is typically 20 to 30% too narrow, by our tests."], "caution": "Some of these results are doubtful; see the notes after them.", "structure": {"cell": {"a": 4.899, "c": 15.693}, "sites": [["Cd", "3a", 0, 0, 0], ["Hf", "3b", 0, 0, 0.5], ["B", "6c", 0, 0, 0.2455], ["O", "18f", 0.0291, 0.2942, 0.2451]], "relaxed_in": "r²SCAN", "starting_structure": "a guess, made by putting other elements into another crystal's structure, and relaxing or resizing it with learned potentials"}, "values": {"filled_shells": {"Cd 4d": {"electrons_per_atom": 10.0, "centre_eV": -6.08, "lower_mark_eV": -6.8, "upper_mark_eV": -4.2}, "Hf 5d": {"electrons_per_atom": 1.6, "centre_eV": -3.83, "lower_mark_eV": -6.4, "upper_mark_eV": -1.2}, "B 2p": {"electrons_per_atom": 1.0, "centre_eV": -4.59, "lower_mark_eV": -6.2, "upper_mark_eV": -2.6}, "O 2p": {"electrons_per_atom": 5.0, "centre_eV": -2.9, "lower_mark_eV": -6.1, "upper_mark_eV": -0.7}}, "shares_within_0.3_eV_of_the_valence_band_top_percent": {"O 2p": 93, "Cd 4d": 4, "Hf 5d": 1, "the rest": 2}, "shares_within_0.3_eV_of_the_conduction_band_bottom_percent": {"O 2p": 10, "Hf 5d": 1, "B 2p": 1, "the rest": 88}, "shares_of_the_highest_filled_state_percent": {"O 2p": 94, "Cd 4d": 5, "the rest": 1}, "shares_of_the_lowest_empty_state_percent": {"O 2p": 8, "Hf 5d": 1, "the rest": 91}}, "ground_state": {"method": "r²SCAN", "program": "our DFT code", "energy_above_hull_meV_per_atom": 0, "magnetic_order": "none"}, "notes_on_the_results": {"notes": ["The rest of the states lies in shells that aren't named, such as most elements' outer s, or in no orbital, as between the atoms. At the conduction-band bottom it is so large that the named shells are a poor description. Most metals' empty p shells aren't projected on, so their neighbours' counts and shares take in part of that weight."]}, "run_times": {"this_property": ["Our DFT code, r²SCAN single point with density of states (10 atoms, 6×6×6 k-mesh, 14×14×14 k-mesh for the density of states): 21 s on 16 vCPUs (Intel Xeon)."]}}